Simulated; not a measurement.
{"formula": "SrCd2As2", "space_group": "P-3m1", "property": "lattice thermal conductivity", "of": {"temperature_K": 300}, "method": {"name": "the phonons' Boltzmann equation with three-phonon, four-phonon and isotope scattering, and wave-like tunnelling between branches, on forces from r²SCAN+rVV10", "program": "The DFT code, phono3py 4.13 and FourPhonon 1.3, with our own scripts for the force constants", "known_error": "In our test of r²SCAN near 300 K on 44 crystals that are bonded in three dimensions, it lay typically 13% above single crystals' measured values and 50% above polycrystals', and one in ten was off by a factor of 2."}, "notes": ["The crystal is taken as perfectly ordered, and any mixing of its elements on one kind of site, as in a solid solution, would usually lower the conductivity, and greatly if their masses differ widely.", "The conductivity is a mean over directions, for the perfect lattice as it is at 0 K, whether or not that survives to this temperature.", "The force constants were fitted to the forces in 114 randomly displaced supercells, with Born charges found by perturbation theory with r²SCAN.", "The strongest bonds set the cubic forces' share, which says little of a loosely held atom.", "The carriers' medians are weighted by the heat that each mode carries, and that of the free path needn't be the product of the other two. These medians follow whichever modes still carry the heat, so more scattering can raise them.", "Branches are counted from the lowest at each wavevector.", "The phonons' mesh has 2,601 wavevectors, and a listed mode's share of the heat is that of all its equivalent wavevectors together. The modes nearest Γ also stand for the longer waves that the mesh misses, so their shares, and those of the lowest frequencies, depend on the mesh.", "Tunnelling between branches is in the conductivity, and is left out of the shares of the heat and of the medians.", "Wavevectors q are in the reciprocal axes of the conventional cell."], "caution": "Some of these results are doubtful; see the notes after them.", "structure": {"cell": {"a": 4.454, "c": 7.401}, "sites": [["Sr", "1a", 0, 0, 0], ["Cd", "2d", "1/3", "2/3", 0.3682], ["As", "2d", "1/3", "2/3", 0.7499]], "relaxed_in": "r²SCAN+rVV10", "starting_structure": "a calculated one from the Materials Project"}, "values": {"conductivity_W_per_m_K": 3.2, "conductivity_by_axis_W_per_m_K": {"a": 3.5, "b": 3.5, "c": 2.7}, "isotopically_pure_conductivity_W_per_m_K": 3.3, "conductivity_in_100_nm_grains_W_per_m_K": 2.0, "conductivity_by_axis_within_one_100_nm_grain_W_per_m_K": {"a": 2.3, "b": 2.3, "c": 1.5}, "frequency_below_which_heat_is_carried_in_100_nm_grains_cm-1": {"50%": 49, "90%": 109}, "percent_of_heat_by_the_lowest_three_branches_in_100_nm_grains": 76, "lattice_thermal_diffusivity_mm2_per_s": 2.1, "isochoric_heat_capacity_MJ_per_m3_K": 1.58, "heat_carriers": {"median_free_path_nm": 49, "median_speed_km_per_s": 2.1, "median_lifetime_ps": 22, "percent_of_heat_capacity_that_carries_half_the_heat": 0.8}, "frequency_below_which_heat_is_carried_cm-1": {"50%": 40, "90%": 77}, "percent_of_heat_by_frequency_cm-1": {"0 to 20": 19, "20 to 40": 32, "40 to 60": 29, "60 to 80": 11, "80 to 100": 2, "100 to 120": 3, "over 120": 4}, "percent_of_heat_by_branch": {"1": 27, "2": 25, "3": 32, "4": 4, "5": 4, "6": 1, "7 to 15": 8}, "modes_that_carry_the_most_heat": [{"branch": 3, "at": "q = (1/17, 0, 0)", "equivalent_wavevectors": 6, "frequency_cm-1": 21, "speed_km_per_s": 4.2, "lifetime_ps": 68, "percent_of_heat": 5.0}, {"branch": 2, "at": "q = (1/17, 0, 0)", "equivalent_wavevectors": 6, "frequency_cm-1": 12, "speed_km_per_s": 2.4, "lifetime_ps": 140, "percent_of_heat": 3.3}, {"branch": 3, "at": "q = (0, 0, 1/9)", "equivalent_wavevectors": 2, "frequency_cm-1": 19, "speed_km_per_s": 3.7, "lifetime_ps": 150, "percent_of_heat": 3.2}, {"branch": 2, "at": "q = (1/17, 0, 1/9)", "equivalent_wavevectors": 6, "frequency_cm-1": 16, "speed_km_per_s": 2.2, "lifetime_ps": 140, "percent_of_heat": 2.7}, {"branch": 3, "at": "q = (0, 1/17, 1/9)", "equivalent_wavevectors": 6, "frequency_cm-1": 27, "speed_km_per_s": 3.7, "lifetime_ps": 46, "percent_of_heat": 2.4}, {"branch": 3, "at": "q = (1/17, 1/17, 1/9)", "equivalent_wavevectors": 12, "frequency_cm-1": 40, "speed_km_per_s": 3.8, "lifetime_ps": 26, "percent_of_heat": 2.3}, {"branch": 1, "at": "q = (1/17, 0, 0)", "equivalent_wavevectors": 6, "frequency_cm-1": 11, "speed_km_per_s": 2.2, "lifetime_ps": 98, "percent_of_heat": 2.1}, {"branch": 1, "at": "q = (1/17, 0, 1/9)", "equivalent_wavevectors": 6, "frequency_cm-1": 16, "speed_km_per_s": 2.1, "lifetime_ps": 120, "percent_of_heat": 2.1}], "heat_capacity_weighted_anharmonic_linewidth_percent_of_frequency": 2.9, "cubic_forces_at_classical_thermal_displacements_percent_of_harmonic": 22, "four_phonon_percent_of_heat_carrying_phonons_scattering": 8, "tunnelling_percent_of_conductivity": 3}, "ground_state": {"method": "r²SCAN+rVV10", "program": "dft", "energy_above_hull_meV_per_atom": 0, "magnetic_order": "none"}, "notes_on_the_results": {"notes": ["The conductivity would be 9% higher without four-phonon scattering, and 2% lower in the relaxation-time approximation.", "Our own correction for the longest sound waves, which phono3py's mesh samples poorly, gives 11% of the conductivity.", "The grains' walls are taken to scatter every phonon. The conductivity in grains includes 0.08 W/(m K) of tunnelling, which was calculated again with the walls' scattering added to the modes' widths. The values by axis within one grain include tunnelling.", "By the fitted force constants, the lowest optical mode at Γ is 62 cm⁻¹, moving the atoms mostly perpendicular to c, with 67% of its kinetic energy on Cd and 33% on As; and the lowest mode of the waves that double the cell, at A, is 36 cm⁻¹, moving the atoms mostly perpendicular to c, with 42% of its kinetic energy on Cd, 34% on As and 24% on Sr. Under 40 cm⁻¹ the fit can be off by tens of cm⁻¹, and can hide a weak instability. A mode can be low because its atoms are heavy, so these shares needn't show which atom is held most loosely.", "A separate calculation of its harmonic spectrum, by frozen waves, found no imaginary mode at its own wavevectors.", "The remaining notes are on the crystal's structure and ground state.", "At its size, the gap in r²SCAN+rVV10 is typically 20 to 40% too narrow, by our tests, and can be under half the real one."]}, "run_times": {"this_property": ["Drawing of randomly displaced supercells: 1 s on 4 vCPUs (AMD EPYC).", "r²SCAN+rVV10 single point, 74 runs: from 7 s (25 atoms, 12 k-points) to 37 s (30 atoms, 16 k-points) on 16 vCPUs, summing to 15 min.", "r²SCAN+rVV10 single point, 44 runs: from 14 s (20 atoms, 2×2×2 k-mesh) to 26 s (20 atoms, 16 k-points) on 4 vCPUs (AMD EPYC), summing to 14 min.", "r²SCAN DFPT permittivity and Born charges with their ground state (5 atoms, 375 k-points, further k-points of its own for the field's response): 41 s on 4 vCPUs (Intel Xeon 6975P-C).", "phono3py and FourPhonon, phonon Boltzmann transport with three-phonon scattering and randomly sampled four-phonon processes, after a fit of force constants to given forces (5 atoms, 2,601 three-phonon q-points): 3.0 min on 16 vCPUs (AMD EPYC).", "Together these used 5.7 vCPU-hours."]}}